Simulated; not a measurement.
{"formula": "YFeO3", "space_group": "Pnma", "property": "the band gap in the modified Becke–Johnson potential, a semilocal stand-in for a hybrid", "method": {"name": "the mBJ potential, starting from the crystal as relaxed in r²SCAN+U (U = 2.5 eV on Fe)", "program": "VASP 6.6.1", "run_in": "mBJ", "in_general": "Tran and Blaha's potential (2009) is made for gaps. It is self-consistent on the ground state's structure and magnetic order, without spin–orbit coupling. In our tests against measured gaps, it erred by 0.2 eV without bias for 29 common s–p semiconductors, where r²SCAN was 0.55 too low. mBJ averaged 0.7 too low for wide-gap insulators, 0.4 for empty d shells and 1.3 for copper(I). Open d shells can be far off. VASP gives the potential and its levels, and our own scripts find the band edges.", "caveats": ["The authors of mBJ fitted its two parameters to the measured band gaps of 23 solids, and this crystal may have been among them."]}, "structure": {"cell": {"a": 5.601, "b": 7.629, "c": 5.285}, "sites": [["Y", "4c", 0.0687, 0.25, 0.4811], ["Fe", "4a", 0, 0, 0], ["O", "4c", 0.459, 0.25, 0.6127], ["O", "8d", 0.1958, 0.558, 0.6929]], "relaxed_in": "r²SCAN+U (U = 2.5 eV on Fe)", "starting_structure": "a measured one from the Crystallography Open Database"}, "values": {"band_gap_in_mBJ_in_eV": 2.63, "excess_of_the_least_direct_gap_over_the_band_gap_in_mBJ_in_eV": 0}, "notes_on_the_results": {"notes": ["Band gap in mBJ, by VASP, on the structure and in the magnetic order that r²SCAN+U gave: 2.63 eV, direct, at the zone-boundary point k = (0, 0.5, 0.5). Here k is in the reciprocal axes of the conventional cell.", "The potential's strength c, which follows from the cell's mean of |∇ρ|/ρ, is 1.41. Becke and Johnson's own potential has c = 1.", "Band gap in r²SCAN+U itself, by our DFT code in the ground state: 2.69 eV, direct, at the zone-boundary point k = (0, 0.5, 0.5).", "Moments within atomic spheres in mBJ: Fe 3.96 μB (r²SCAN+U has 3.94)."]}, "run_times": {"this_calculation": ["VASP, mBJ ground state and band-edge search, including its r²SCAN start (20 atoms, 36 k-points, spin-polarised): 42 min on 16 vCPUs (Intel Xeon)."]}}